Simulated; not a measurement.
{"formula": "Ba3Gd4O9", "space_group": "R32", "property": "piezoelectric response", "method": {"name": "r²SCAN, from the Berry phases and stresses of strained cells, the Born charges and the vibrations at Γ, at 0 K", "program": "dft", "known_error": "In our tests of r²SCAN on three crystals like wurtzite, d₃₃ was 2 to 20% from the measured one, and a soft crystal's coefficients, or those whose electrons' and atoms' parts largely cancel, can be much further off; none of those tests was on a magnet."}, "notes": ["The remaining notes are on the crystal's structure and ground state.", "The gap in r²SCAN is typically 20 to 30% too narrow, by our tests.", "r²SCAN can choose the wrong magnetic order, or give one to a crystal that really has none."], "caution": "The crystal's structure or ground state is in some doubt; see the notes after the results.", "values": {"largest_longitudinal_e_C_per_m2": null, "largest_longitudinal_d_pC_per_N": null, "largest_shear_d_pC_per_N": null, "size_of_hydrostatic_d_pC_per_N": null, "largest_longitudinal_g_mV_m_per_N": null, "largest_thickness_coupling_k2_percent": null, "largest_shear_thickness_coupling_k2_percent": null, "largest_clamped_film_e31f_C_per_m2": null, "largest_harvesting_figure_GPa": null, "e_C_per_m2": null, "d_pC_per_N": null}, "structure": {"cell": {"a": 6.166, "c": 25.814}, "sites": [["Ba", "3a", 0, 0, 0], ["Ba", "6c", 0, 0, 0.4163], ["Gd", "6c", 0, 0, 0.1557], ["Gd", "6c", 0, 0, 0.2818], ["O", "9d", 0.4266, 0, 0], ["O", "18f", 0.0134, 0.5805, 0.4438]], "relaxed_in": "r²SCAN", "starting_structure": "a calculated one, made by putting other elements into a structure from the Materials Project or the Crystallography Open Database and relaxing it with the learned potential PET-OMat"}, "ground_state": {"method": "r²SCAN", "program": "dft", "energy_above_hull_meV_per_atom": 33, "magnetic_order": "antiferromagnetic", "kind_of_order_is_decided_in_this_method": false}, "notes_on_the_results": {"notes": ["No reliable coefficients were found. The lowest vibration at Γ has a frequency of 14i cm⁻¹, which is within its error of zero, so the calculation can't tell whether the crystal would distort. That vibration's kinetic energy is 84% Ba.", "The remaining notes are on the crystal's structure and ground state.", "The magnetic order is undecided, since the lowest states are too close to rank with confidence.", "The gap depends on the order: in r²SCAN and on the same k-points, another state, with a net moment of 14.0 μB per formula unit, has a gap that is 0.19 eV narrower."]}, "run_times": {"this_property": ["r²SCAN finite-difference Γ-point phonons with their ground state (16 atoms, 32 k-points, spin-polarised): 3.7 min on 16 vCPUs (AMD EPYC).", "r²SCAN single point with Berry-phase polarisation (16 atoms, 4×4×4 k-mesh, spin-polarised): 54 s on 4 vCPUs (Intel Xeon).", "r²SCAN single point with Berry-phase polarisation, 16 runs (16 atoms, 4×4×4 k-mesh, spin-polarised): 14 to 52 s each on 16 vCPUs, summing to 7.7 min.", "HSE06 single point (16 atoms, 16 k-points, spin-polarised): 26 s on 16 vCPUs (AMD EPYC).", "HSE06 DFPT permittivity and Born charges with their ground state (16 atoms, 16 k-points, further k-points of its own for the field's response, spin-polarised): 3.3 min on 32 vCPUs (Intel Xeon).", "Together these used 5.0 vCPU-hours."]}}